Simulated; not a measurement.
{"formula": "CrNiP", "space_group": "P-62m", "property": "magnetic ordering temperature, exchange couplings and magnons", "method": {"name": "r²SCAN linear response, with a classical Monte Carlo", "program": "The DFT code and UppASD 6.0.2"}, "notes": ["The spins are turned slightly, with all the electrons free to relax, and the energy is mapped on E = −Σ J e·e over pairs of unit vectors, so a positive J favours parallel spins.", "The model leaves out anisotropy, which can hold a collinear order against a small gain.", "The Curie–Weiss temperature is much rougher than an ordering temperature, and can have the wrong sign where couplings compete.", "A coupling's neighbours are the number of such pairs that an atom of its first site has, on average.", "The remaining notes are on the crystal's structure and ground state.", "A real form can lie above another if it is made at high pressure or temperature. DFT can also misrank two forms, as r²SCAN puts rutile above anatase, and hcp Co above bcc.", "r²SCAN puts the magnetic metals Cr, Fe and Co too low in energy beside many of their compounds, so one that has been made can seem unstable, most of all where that element is among its competing phases.", "r²SCAN can give a metal moments that are too large, or that the real one lacks, and can choose the wrong order.", "r²SCAN's large moments on Cr made several metals' volumes over 5% too large in our tests."], "caution": "Some of these results are doubtful; see the notes after them.", "values": {"curie_temperature_K": null, "mean_field_temperature_K": null, "curie_weiss_temperature_K": -166, "model_keeps_the_order": false, "magnon_bandwidth_meV": null, "mean_spins_with_what_they_induce_μB": {"Cr": 3.04}, "chief_couplings": [{"pair": "Cr–Cr", "distance_Å": 3.14, "neighbours": 4, "J_meV": -55.6}, {"pair": "Cr–Cr", "distance_Å": 3.5, "neighbours": 2, "J_meV": 28.6}, {"pair": "Cr–Cr", "distance_Å": 4.16, "neighbours": 2, "J_meV": 30.1}, {"pair": "Cr–Cr", "distance_Å": 4.7, "neighbours": 8, "J_meV": 2.9}, {"pair": "Cr–Cr", "distance_Å": 6.15, "neighbours": 2, "J_meV": 17.8}, {"pair": "Cr–Cr", "distance_Å": 6.91, "neighbours": 4, "J_meV": -3.0}, {"pair": "Cr–Cr", "distance_Å": 6.91, "neighbours": 8, "J_meV": -1.0}, {"pair": "Cr–Cr", "distance_Å": 7.0, "neighbours": 2, "J_meV": -6.6}]}, "structure": {"cell": {"a": 5.953, "c": 3.502}, "sites": [["Cr", "3f", 0.4033, 0, 0], ["Ni", "3g", 0.7441, 0, 0.5], ["P", "1a", 0, 0, 0], ["P", "2d", "1/3", "2/3", 0.5]], "relaxed_in": "r²SCAN", "starting_structure": "a calculated one from the Materials Project"}, "ground_state": {"method": "r²SCAN", "program": "dft", "energy_above_hull_meV_per_atom": 19, "magnetic_order": "ferromagnetic"}, "notes_on_the_results": {"notes": ["In this calculation it is a metal.", "All of one atom's couplings add up to: Cr −42.9 meV. The model fades them out between 12 and 24 Å, and each sum is of the faded ones, though the chief couplings are given whole. Couplings that aren't listed change these sums markedly.", "Cooled in UppASD, the model ends in a spiral with a period of about 4.4 Å, 150 meV per spin below this order. In that state the Cr–Cr pairs at 3.14 Å that are parallel in this order have a mean cosine of −0.50, and the Cr–Cr pairs at 4.70 Å that are parallel in this order have a mean cosine of −0.42.", "In a classical Monte Carlo (UppASD) the cooled state orders at 537 K, against 981 K in mean field. Since that state isn't the collinear order that was calculated, neither of its temperatures is given as a value. Couplings from small turns may not hold so far from the calculated order, so they suggest only that turning some spins would lower it.", "The response is on a k-mesh of 1,134 points, with a smearing of 0.1 eV.", "A metal's distant couplings converge slowly. In our test on 142 metals of up to 16 atoms, by the force theorem, a k-mesh 1.5 times as fine, with the couplings faded out by 36 Å, changed the mean-field temperature by a median 1%. It changed those stiffnesses and magnon speeds that we would give as values by a median 3%, and one in ten by over 14%, and it reversed the order's stability against small turns in 9 of the metals.", "The remaining notes are on the crystal's structure and ground state.", "The crystal lies 19 meV per atom above another structure of this formula, one from the Materials Project in space group Pnma."]}, "run_times": {"this_property": ["r²SCAN single point (9 atoms, 200 k-points, spin-polarised, light settings): 11 s on 4 vCPUs (AMD EPYC).", "r²SCAN single point with exchange couplings (9 atoms, 1,134 k-points, spin-polarised): 9.1 min on 8 vCPUs (Intel Xeon).", "UppASD, classical Heisenberg Monte Carlo temperature scan with the model's ground state (3 spins and 2,424 couplings per cell, supercells of some thousands of spins): 12 min on 4 vCPUs (AMD EPYC).", "Together these used 2.0 vCPU-hours."]}}